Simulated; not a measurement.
{"formula": "C13H12Cl2N4OPb", "space_group": "P-1", "property": "band gap", "method": {"name": "HSE06, without phonons or spin–orbit coupling, but for the values that name the coupling", "program": "dft", "known_error": "In our tests on 150 semiconductors to which it gave 1 to 4 eV, HSE06 missed the measured gap by 0.3 eV on average, and was up to about 1 eV too narrow in ionic ones."}, "notes": ["The change that spin–orbit coupling makes to the gap is from HSE06 made self-consistent with it.", "In our tests on five halides of Tl or Pb, HSE06's gap with the coupling was 0.4 to 1.0 eV narrower than the measured one.", "Coordinates of k are in the reciprocal axes of the conventional cell."], "structure": {"cell": {"a": 7.893, "b": 8.552, "c": 10.853, "alpha": 101.6, "beta": 92.59, "gamma": 94.77}, "sites": [["Pb", "2i", 0.1238, 0.1587, 0.163], ["C", "2i", 0.0049, 0.7823, 0.436], ["C", "2i", 0.0629, 0.8537, 0.3387], ["C", "2i", 0.1192, 0.6955, 0.5031], ["C", "2i", 0.123, 0.5363, 0.7743], ["C", "2i", 0.1632, 0.1991, 0.5324], ["C", "2i", 0.1767, 0.3738, 0.9305], ["C", "2i", 0.1942, 0.0479, 0.6935], ["C", "2i", 0.2437, 0.4513, 0.8396], ["C", "2i", 0.2634, 0.1139, 0.5979], ["C", "2i", 0.2755, 0.6388, 0.4425], ["C", "2i", 0.4134, 0.4344, 0.8124], ["C", "2i", 0.4286, 0.2673, 0.9639], ["C", "2i", 0.4936, 0.6593, 0.1247], ["O", "2i", 0.0274, 0.461, 0.1986], ["N", "2i", 0.0335, 0.0635, 0.7237], ["N", "2i", 0.0735, 0.6736, 0.6118], ["N", "2i", 0.183, 0.5999, 0.6779], ["N", "2i", 0.2669, 0.2852, 0.9914], ["H", "2i", 0.0448, 0.3815, 0.9525], ["H", "2i", 0.1931, 0.8474, 0.311], ["H", "2i", 0.2152, 0.2511, 0.4574], ["H", "2i", 0.2499, 0.6051, 0.3407], ["H", "2i", 0.2691, 0.9808, 0.7473], ["H", "2i", 0.3114, 0.6275, 0.6738], ["H", "2i", 0.3144, 0.5342, 0.4757], ["H", "2i", 0.3825, 0.7319, 0.4651], ["H", "2i", 0.3613, 0.6753, 0.1417], ["H", "2i", 0.3939, 0.0972, 0.5752], ["H", "2i", 0.4737, 0.4939, 0.7442], ["H", "2i", 0.4974, 0.1931, 0.015], ["Cl", "2i", 0.187, 0.8778, -0.004], ["Cl", "2i", 0.4519, 0.1969, 0.2926]], "relaxed_in": "r²SCAN+rVV10", "starting_structure": "a measured one from the Crystallography Open Database"}, "values": {"band_gap_eV": 3.16, "gap_type": "direct", "valence_top_at": "zone-boundary point k = (0.5, 0, 0)", "conduction_bottom_at": "zone-boundary point k = (0.5, 0, 0)", "least_direct_gap_eV": 3.16, "band_gap_with_spin_orbit_eV": 3.14, "least_direct_gap_with_spin_orbit_eV": 3.14}, "ground_state": {"method": "r²SCAN+rVV10", "program": "dft", "energy_above_hull_meV_per_atom": 222, "band_gap_eV": 2.35, "band_gap_with_spin_orbit_eV": 2.34, "magnetic_order": "none"}, "run_times": {"this_property": ["HSE06 single point with band energies (66 atoms, 12 k-points, bands at 6 k-points): 39 s on 32 vCPUs (AMD EPYC).", "HSE06 single point (66 atoms, 8 k-points): 18 s on 32 vCPUs (AMD EPYC).", "HSE06+SOC single point (66 atoms, 8 k-points): 2.0 min on 32 vCPUs (AMD EPYC).", "Together these used 94 vCPU-minutes."]}}